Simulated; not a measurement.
{"material": "amorphous SiO₂/largely crystalline HfO₂ with an oxide layer of 50% B and 50% Ba, at 10.9×10¹⁴ cations/cm²", "family": "thinner and thicker dipole layers between amorphous silica and largely crystalline hafnia", "design": {"dopant": "B", "codopant": "Ba", "share": 50, "cations": 12}, "added_cations_1e14_per_cm2": {"B": 5.44, "Ba": 5.44}, "method": "Learned potentials made this structure. NEP89 quenched the two films, and PET-MAD relaxed them, and then, with every mass set to 25 u, melted the middle of the stack at 5000 K, held it at 3200 K for 4.5 ps, cooled it to 1400 K in 9 ps and then to 100 K, and relaxed it. r²SCAN at 500 eV (PAW, Γ point, dipole correction) then relaxed it for up to 12 steps, towards 0.12 eV/Å. Atoms tagged 0 stayed where the potentials put them, and those tagged 2 moved as one body. The undoped stacks' and crystalline oxides' values were calculated beforehand in the DFT code, with the same PAW files. A threshold shift is the vacuum step of a blank, which is the same stack with a layer of HfO₂, less this stack's. The blank's layer has as many cations as this one. What HSE06 adds to the blank is taken from a blank with eight. No cell was tested for whether bonds still join the silica to the hafnia.", "check_against_measurements": "At this dose the method failed its check. With La, Al and Y, mean shifts from the blank were 0.37 V off, where predicting no shift gives 0.29, though the three came out in the measured order. From the stack with no layer, which wasn't the check's zero, they were 0.20 V off. The measured values were interpolated or scaled from other doses, and the other elements and quantities are unchecked at this one. No measured shift was compared for B. No measured shift was compared for Ba.", "limits": "There is no silicon channel, gate metal or fixed charge, and the layer was put at the interface by hand. The potentials have no explicit long-range electrostatics. PET-MAD's energies favour large dipoles more than r²SCAN's do, so it probably exaggerates differences between layers. The slab's free faces can set its gap. The melt's height is fixed by an assumed volume for each oxide, which the added thickness mostly repeats.", "note": "This is one small glass. Its step scatters from glass to glass by 0.6 to 1.2 V, depending on the layer, so only the mean of many is a prediction. A state's shares are as the DFT code divides it among the atoms, and another division would give other shares.", "zero_of_the_shifts": "The blank only adds HfO₂ to HfO₂, which should shift nothing, yet its vacuum step lies 0.41 ± 0.05 V from that of the stack with no layer, for an unknown cause. So the zero of these shifts is unsure by about that much, and those from the blank were mostly more negative than the measured ones.", "threshold_shift_of_all_cells_V": {"mean": -1.171, "standard_error": 0.091, "cells": 126, "mean_from_the_stack_with_no_layer": -0.758}, "r2SCAN": {"vacuum_step_hafnia_less_silica_eV": -0.672, "slab_gap_eV": 4.504, "highest_filled_state_shares": {"O": 0.94, "Si": 0.0, "Hf": 0.04, "B": 0.02, "Ba": 0.01}, "lowest_empty_state_shares": {"O": 0.4, "Si": 0.0, "Hf": 0.6, "B": 0.0, "Ba": 0.0}, "threshold_shift_V": -1.251, "largest_force_left_eV_per_angstrom": 0.086, "dopants": {"B": {"effective_coordination_number": 3.1, "oxygen_bond_angstrom": 1.392, "share_of_its_oxygens_on_Si": 0.06, "share_of_its_oxygens_on_Hf": 0.71}, "Ba": {"effective_coordination_number": 5.42, "oxygen_bond_angstrom": 2.74, "share_of_its_oxygens_on_Si": 0.43, "share_of_its_oxygens_on_Hf": 0.46}}, "Si_O_Si_bridges": 44, "oxygens_on_one_Si": 8, "O_O_bonds": 0}, "structure_from_the_learned_potentials": {"cell_angstrom": [10.5, 10.5, 30.0], "elements": "O O O O O O Si O Si Si Si O O O O O Si Si Si O O O O O O Si Si Si O O O Si O O O O Si O O O O Si O O O O Si Si O O Si Si O O Si O O O O O Si Si Si Si O O O Si O O O Si O O Hf O O Hf Hf Hf O O O Hf O O O O Hf O O O Hf O O Hf O O O O Hf O Hf O O Hf O O O O O O Hf Hf Hf O Hf Hf O O O Hf Hf O Hf O O O Hf O Hf O O O O O O O O Hf Hf O O Hf O O O B O B O O O O Ba O O O Ba Ba B Ba Ba B O B Ba O O O B", "tags": "010001100100101110101101100111011110100001101111011100001100000110101010222211121121122122122121222111221222211122111111122211121211212121222211111111111111111111111111111", "positions_angstrom": [[2.609, 7.785, 8.115], [4.098, 6.539, 13.706], [5.663, 5.964, 8.332], [4.306, 8.141, 6.167], [8.296, 1.01, 6.004], [7.677, 8.168, 11.804], [8.065, 2.494, 11.568], [8.242, 5.737, 7.327], [5.286, 4.387, 8.266], [5.757, 4.274, 11.342], [10.488, 8.053, 6.281], [6.395, 3.799, 7.256], [4.563, 8.829, 14.935], [2.153, 3.563, 5.547], [5.339, 3.92, 9.807], [10.039, 10.25, 10.519], [10.135, 4.762, 11.435], [8.825, 5.439, 5.841], [1.37, 8.574, 8.758], [3.838, 4.085, 7.604], [4.253, 1.004, 9.701], [2.717, 4.51, 14.439], [0.274, 1.742, 5.837], [4.432, 4.394, 12.268], [5.179, 8.488, 12.405], [6.728, 1.001, 6.334], [0.624, 3.317, 6.081], [0.884, 9.75, 11.28], [7.81, 6.968, 9.542], [8.148, 1.428, 10.323], [6.477, 1.127, 7.962], [5.588, 0.276, 9.117], [0.392, 4.601, 12.811], [6.286, 10.004, 10.37], [5.318, 4.368, 14.769], [6.797, 8.0, 7.351], [0.925, 3.326, 9.176], [1.538, 8.068, 5.763], [9.853, 0.628, 8.031], [2.889, 5.972, 6.092], [6.051, 10.086, 5.91], [5.2, 7.751, 13.924], [2.272, 2.399, 9.209], [4.785, 4.361, 5.187], [2.108, 0.379, 11.095], [0.71, 4.619, 10.151], [2.632, 0.857, 9.59], [9.546, 0.975, 9.594], [9.567, 6.902, 5.543], [10.429, 2.266, 9.848], [6.502, 9.336, 11.864], [7.877, 6.705, 11.121], [9.976, 4.324, 5.511], [4.895, 9.647, 8.231], [7.15, 6.618, 8.144], [6.222, 2.207, 5.35], [0.712, 9.426, 12.815], [1.272, 8.392, 10.385], [7.487, 4.775, 5.078], [0.604, 3.731, 7.635], [3.409, 4.463, 6.07], [5.507, 8.925, 6.913], [6.265, 3.812, 5.636], [4.131, 4.887, 13.824], [1.885, 10.198, 8.645], [0.049, 7.833, 7.933], [6.698, 5.614, 11.482], [2.859, 7.511, 6.531], [9.408, 6.255, 11.464], [9.984, 9.557, 5.932], [6.528, 2.922, 11.828], [9.77, 0.587, 6.424], [8.932, 3.594, 22.908], [1.939, 8.844, 22.915], [7.182, 10.258, 23.394], [3.682, 1.198, 24.922], [1.65, 1.585, 20.137], [3.688, 0.598, 19.647], [2.098, 3.433, 20.749], [5.434, 2.345, 24.496], [0.018, 7.38, 20.493], [4.902, 9.427, 19.155], [3.687, 8.89, 24.873], [0.304, 0.444, 19.252], [1.688, 4.189, 18.965], [1.935, 6.123, 23.106], [7.185, 6.449, 24.918], [0.254, 4.508, 21.207], [7.184, 5.008, 23.392], [1.934, 3.595, 22.911], [2.386, 6.648, 19.762], [5.437, 3.592, 22.909], [3.683, 10.257, 23.397], [7.159, 9.96, 21.145], [8.934, 8.842, 22.912], [7.035, 5.286, 15.521], [0.185, 6.449, 24.92], [5.432, 0.871, 23.108], [7.184, 1.2, 24.918], [0.734, 6.533, 17.457], [0.46, 5.749, 19.256], [9.384, 1.949, 19.685], [8.933, 2.346, 24.493], [3.685, 3.64, 24.867], [3.675, 7.42, 21.463], [1.936, 7.594, 24.498], [1.934, 0.872, 23.107], [0.183, 1.2, 24.92], [3.686, 6.447, 24.918], [3.623, 9.948, 21.328], [7.21, 7.448, 20.544], [3.651, 4.964, 21.116], [0.184, 10.259, 23.396], [3.684, 5.008, 23.392], [8.873, 8.614, 20.758], [7.636, 1.248, 17.505], [5.618, 3.208, 20.795], [6.906, 5.917, 19.09], [7.179, 4.773, 21.259], [1.964, 9.571, 19.224], [8.68, 1.978, 13.011], [5.435, 7.595, 24.494], [1.934, 2.345, 24.496], [0.183, 8.89, 24.871], [5.382, 8.446, 20.796], [7.35, 2.223, 21.047], [8.967, 4.98, 19.269], [8.934, 0.869, 23.105], [1.874, 8.428, 20.856], [5.432, 8.843, 22.909], [7.519, 0.873, 19.516], [5.884, 4.159, 19.133], [5.435, 6.12, 23.103], [0.817, 0.972, 17.371], [7.181, 8.891, 24.868], [2.294, 1.585, 15.568], [7.184, 3.642, 24.87], [3.801, 2.34, 20.91], [0.181, 3.642, 24.867], [0.184, 5.01, 23.393], [8.935, 7.595, 24.497], [8.935, 6.122, 23.106], [0.184, 9.873, 21.243], [8.866, 3.638, 20.778], [6.09, 5.946, 17.188], [4.91, 6.634, 19.696], [5.552, 1.491, 19.419], [7.692, 2.206, 16.56], [6.562, 7.028, 14.416], [0.58, 7.542, 16.5], [7.126, 3.424, 16.627], [8.857, 3.818, 11.128], [9.796, 8.13, 16.481], [6.832, 10.387, 12.998], [3.767, 7.869, 17.323], [8.377, 1.85, 15.326], [8.184, 3.993, 14.246], [8.981, 9.878, 19.216], [3.754, 0.4, 13.747], [4.521, 3.406, 17.164], [8.9, 7.127, 16.981], [1.523, 6.92, 13.234], [0.55, 3.676, 15.248], [2.088, 1.185, 16.858], [8.791, 6.044, 16.143], [8.328, 2.677, 14.187], [8.933, 9.827, 14.32], [8.271, 7.265, 18.153], [1.552, 7.863, 15.656], [3.201, 1.092, 17.701], [3.668, 6.324, 20.488]]}, "structure_after_r2SCAN": {"cell_angstrom": [10.5, 10.5, 30.0], "elements": "O O O O O O Si O Si Si Si O O O O O Si Si Si O O O O O O Si Si Si O O O Si O O O O Si O O O O Si O O O O Si Si O O Si Si O O Si O O O O O Si Si Si Si O O O Si O O O Si O O Hf O O Hf Hf Hf O O O Hf O O O O Hf O O O Hf O O Hf O O O O Hf O Hf O O Hf O O O O O O Hf Hf Hf O Hf Hf O O O Hf Hf O Hf O O O Hf O Hf O O O O O O O O Hf Hf O O Hf O O O B O B O O O O Ba O O O Ba Ba B Ba Ba B O B Ba O O O B", "tags": "010001100100101110101101100111011110100001101111011100001100000110101010222211121121122122122121222111221222211122111111122211121211212121222211111111111111111111111111111", "positions_angstrom": [[2.609, 7.785, 8.115], [4.218, 6.609, 13.556], [5.663, 5.964, 8.332], [4.306, 8.141, 6.167], [8.296, 1.01, 6.004], [7.844, 8.209, 11.732], [8.118, 2.571, 11.4], [8.242, 5.737, 7.327], [5.286, 4.387, 8.266], [5.815, 4.316, 11.288], [10.488, 8.053, 6.281], [6.395, 3.799, 7.256], [4.804, 8.894, 14.714], [2.153, 3.563, 5.547], [5.389, 3.89, 9.777], [9.995, 10.263, 10.516], [10.197, 4.759, 11.36], [8.825, 5.439, 5.841], [1.368, 8.581, 8.746], [3.838, 4.085, 7.604], [4.27, 0.939, 9.764], [2.869, 4.618, 14.4], [0.274, 1.742, 5.837], [4.439, 4.455, 12.125], [5.334, 8.49, 12.188], [6.728, 1.001, 6.334], [0.624, 3.317, 6.081], [0.84, 9.754, 11.269], [7.856, 6.975, 9.51], [8.145, 1.521, 10.153], [6.477, 1.127, 7.962], [5.611, 0.272, 9.107], [0.47, 4.555, 12.719], [6.436, 10.024, 10.272], [5.487, 4.409, 14.507], [6.797, 8.0, 7.351], [0.984, 3.304, 9.16], [1.538, 8.068, 5.763], [9.853, 0.628, 8.031], [2.889, 5.972, 6.092], [6.051, 10.086, 5.91], [5.364, 7.785, 13.708], [2.331, 2.372, 9.153], [4.785, 4.361, 5.187], [2.078, 0.364, 11.068], [0.797, 4.62, 10.097], [2.641, 0.831, 9.583], [9.569, 0.994, 9.575], [9.567, 6.902, 5.543], [10.522, 2.231, 9.87], [6.672, 9.364, 11.756], [7.969, 6.723, 11.087], [9.976, 4.324, 5.511], [4.895, 9.647, 8.231], [7.15, 6.618, 8.144], [6.222, 2.207, 5.35], [0.661, 9.38, 12.783], [1.252, 8.406, 10.362], [7.487, 4.775, 5.078], [0.604, 3.731, 7.635], [3.409, 4.463, 6.07], [5.507, 8.925, 6.913], [6.265, 3.812, 5.636], [4.233, 4.965, 13.684], [1.895, 10.193, 8.611], [0.049, 7.833, 7.933], [6.756, 5.652, 11.43], [2.859, 7.511, 6.531], [9.496, 6.265, 11.425], [9.984, 9.557, 5.932], [6.598, 2.974, 11.778], [9.77, 0.587, 6.424], [9.176, 3.317, 22.358], [2.184, 8.568, 22.364], [7.427, 9.981, 22.843], [3.927, 0.922, 24.372], [1.876, 1.328, 19.605], [3.94, 0.336, 19.105], [2.337, 3.165, 20.208], [5.678, 2.069, 23.946], [0.285, 7.092, 20.034], [5.175, 9.184, 18.633], [3.932, 8.613, 24.323], [0.556, 0.169, 18.717], [1.908, 3.923, 18.405], [2.18, 5.846, 22.555], [7.43, 6.172, 24.367], [0.507, 4.237, 20.659], [7.428, 4.731, 22.842], [2.179, 3.318, 22.36], [2.632, 6.379, 19.239], [5.682, 3.315, 22.359], [3.928, 9.981, 22.846], [7.413, 9.692, 20.58], [9.178, 8.566, 22.361], [7.243, 5.287, 15.192], [0.43, 6.172, 24.369], [5.677, 0.594, 22.557], [7.429, 0.923, 24.368], [0.97, 6.263, 16.952], [0.688, 5.497, 18.778], [9.64, 1.678, 19.152], [9.178, 2.069, 23.943], [3.93, 3.364, 24.317], [3.885, 7.153, 20.975], [2.181, 7.317, 23.947], [2.179, 0.596, 22.556], [0.428, 0.924, 24.37], [3.93, 6.17, 24.368], [3.864, 9.679, 20.78], [7.402, 7.163, 20.181], [3.872, 4.7, 20.591], [0.429, 9.983, 22.846], [3.929, 4.731, 22.841], [9.094, 8.309, 20.117], [7.859, 1.11, 16.986], [5.853, 2.916, 20.269], [7.145, 5.651, 18.74], [7.439, 4.491, 20.706], [2.219, 9.298, 18.676], [8.851, 1.998, 12.741], [5.68, 7.318, 23.943], [2.179, 2.069, 23.945], [0.428, 8.614, 24.321], [5.596, 8.192, 20.293], [7.602, 1.954, 20.514], [9.228, 4.651, 18.723], [9.179, 0.593, 22.555], [2.112, 8.164, 20.326], [5.677, 8.566, 22.358], [7.757, 0.618, 18.997], [6.054, 3.943, 18.654], [5.68, 5.843, 22.553], [1.049, 0.742, 16.834], [7.426, 8.614, 24.318], [2.536, 1.645, 15.167], [7.429, 3.365, 24.319], [4.029, 2.075, 20.356], [0.426, 3.365, 24.316], [0.428, 4.733, 22.842], [9.179, 7.318, 23.946], [9.18, 5.845, 22.555], [0.414, 9.594, 20.662], [9.132, 3.334, 20.24], [6.381, 5.92, 16.878], [5.142, 6.383, 19.241], [5.798, 1.241, 18.897], [7.952, 2.192, 16.182], [6.725, 7.03, 14.152], [0.837, 7.424, 16.172], [7.284, 3.349, 16.244], [8.887, 3.9, 10.927], [10.086, 8.063, 16.31], [6.919, 10.429, 12.899], [4.0, 7.626, 16.891], [8.847, 1.995, 15.054], [8.38, 4.052, 13.908], [9.213, 9.653, 18.636], [4.112, 0.472, 13.456], [4.624, 3.264, 16.736], [9.206, 7.052, 16.79], [1.621, 6.902, 12.982], [0.734, 3.719, 15.25], [2.318, 1.05, 16.372], [8.968, 6.056, 15.889], [8.635, 2.755, 13.894], [9.065, 9.876, 14.369], [8.712, 7.095, 18.048], [1.782, 7.834, 15.348], [3.431, 0.877, 17.2], [3.896, 6.066, 19.996]]}, "run_times": ["melt and quench of 2 cells with the learned potential PET-MAD, 64 runs (171 atoms): 2,115 to 7,243 s each on 4 vCPUs (AMD EPYC, Intel Xeon).", "r²SCAN relaxation, 126 runs (171 atoms): 145 to 894 s each on 16 vCPUs (AMD EPYC, Intel Xeon).", "HSE06 single point, 4 runs (171 atoms): 556 to 896 s each on 16 vCPUs (AMD EPYC, Intel Xeon)."]}